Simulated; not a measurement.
{"material": "amorphous Si₇₅Al₂₅ oxynitride with 49% N", "family": "silicate glasses and oxynitrides", "design": {"base": "Si", "second": "Al", "second_percent": 25, "third": null, "third_percent": 0, "fourth": null, "fourth_percent": 0, "nitrogen": 49}, "nominal_atomic_percent": {"Al": 9.98, "N": 29.45, "O": 30.65, "Si": 29.93}, "method": "The learned potential PET-MAD-S 1.6 cooled 6 melts of about 101 atoms (starting temperature 3900 to 4300 K) at 85 to 95 K/ps, with its pressure corrected to DFT's, to 45% of their starting temperature, and then to 300 K in a few ps. r²SCAN+rVV10 then relaxed each glass's atoms and volume at 0 K. Springs kept the hot anions from pairing. So fast a quench leaves more disorder than a real glass has, and the composition may really crystallise or unmix. VASP then calculated the cells in r²SCAN+rVV10 at one k-point, without spin. A learned potential proposes how the ions follow a strain or a field, and directions in which it slides are pinned. That can leave one cell's modulus a fifth too high. The moduli are Voigt's averages, an upper bound. Neighbours are counted within 1.32 times the cation's usual distance to its three nearest anions, and their means are over the cations. The mean bond length averages each kind of bond's median. The formation energy is from the elements' crystals and molecules, with no correction. The electrons' responses are plain r²SCAN's. The spectrum is of independent electrons on a finer mesh, with the empty bands raised by HSE06's shift. Tauc's line is fitted where α is 30,000 to 200,000 per cm, and no gap is given where it ends well below the cells' lowest transitions. The index is at 633 nm, from ε∞ in a finite field, with that spectrum's dispersion.", "check_against_measurements": {"summary": "Against measurements on dense films and bulk glasses of oxides and oxynitrides, this method's mean error, and its root-mean-square error in a change, were: density 1% low and 5% (45 cases); Young's modulus 18% low and 21% (29 cases); index 1% high and 3% (34 cases); dielectric constant κ 3% low and 37% (76 cases); Tauc gap 13% low and 23% (31 cases, and 1 with no value). Over amorphous materials of all sorts, they were 1% high and 2% for 50 bond lengths, and 1% high and 13% for 53 coordination numbers. No formation energy or thermal conductivity was compared.", "properties": {"density": {"bar": "met", "least_change_taken_as_resolved": "12%"}, "Young's modulus": {"bar": "missed, with an error in a change of 21% (23% among films), against a bar of 11% and 64% for predicting no change", "least_change_taken_as_resolved": "26%"}, "refractive index": {"bar": "missed, with an error in a change of 4.1% among films, against a bar of 3.5% and 19% for predicting no change", "least_change_taken_as_resolved": "7%"}, "dielectric constant κ": {"bar": "missed, with an error in a change of 37% (45% among films), against a bar of 15% and 90% for predicting no change", "least_change_taken_as_resolved": "45%"}, "Tauc gap": {"bar": "missed, with an error in a change of 23%, against a bar of 9% and 39% for predicting no change", "least_change_taken_as_resolved": "26%"}, "mean bond length": {"bar": "missed, with an error in a change of 2.7% among films, against a bar of 2% and 22% for predicting no change", "least_change_taken_as_resolved": "4%"}, "mean coordination number": {"bar": "missed, with an error in a change of 13% (15% among films), against a bar of 10% and 69% for predicting no change", "least_change_taken_as_resolved": "17%"}}}, "density_g_per_cm3": {"mean": 2.842, "standard_error": 0.007, "cells": 6}, "youngs_modulus_gpa": {"mean": 169.298, "standard_error": 3.755, "cells": 6}, "refractive_index": {"mean": 1.793, "standard_error": 0.004, "cells": 4}, "static_dielectric_constant": {"mean": 6.93, "standard_error": 0.061, "cells": 4}, "tauc_gap_ev": {"mean": 5.207, "standard_error": 0.123, "cells": 4}, "mean_coordination": {"mean": 4.046, "standard_error": 0.015, "cells": 6}, "mean_bond_length_angstrom": {"mean": 1.727, "standard_error": 0.002, "cells": 6}, "formation_energy_ev_per_atom": {"mean": -2.004, "standard_error": 0.009, "cells": 6}, "neighbours": {"Al": {"N": {"number": 2.05, "median_distance_angstrom": 1.869}, "O": {"number": 2.1, "median_distance_angstrom": 1.804}}, "N": {"Al": {"number": 0.691, "median_distance_angstrom": 1.869}, "Si": {"number": 2.399, "median_distance_angstrom": 1.725}}, "O": {"Al": {"number": 0.681, "median_distance_angstrom": 1.804}, "Si": {"number": 1.616, "median_distance_angstrom": 1.64}}, "Si": {"N": {"number": 2.359, "median_distance_angstrom": 1.725}, "O": {"number": 1.652, "median_distance_angstrom": 1.64}}}, "spectrum": {"note": "Near and below the gap it includes the defect states that so fast a quench leaves.", "photon_energy_ev": [4.2, 4.7, 5.2, 5.7, 6.2, 6.7, 7.2, 7.7, 8.2], "epsilon_2": [0.001, 0.002, 0.025, 0.118, 0.297, 0.512, 0.888, 1.363, 1.843]}, "notes_on_the_results": {"remarks": ["HSE06's highest filled and lowest empty levels at Γ, which may be a defect's, lie 4.28, 4.54, 4.80, 4.81 eV apart in the cells. It puts the six levels on each side of the gap 0.95 eV further apart, on average, than r²SCAN does.", "Tauc's line is fitted to the cells' mean r²SCAN spectrum of independent electrons, raised by that much, where α is 30,000 to 200,000 cm⁻¹. α first reaches 10,000 cm⁻¹ at 5.50 eV and 100,000 cm⁻¹ at 6.90 eV.", "The cells' own indices are 1.794, 1.794, 1.782, 1.802, and those cells' mean density is 2.841 g/cm³."]}, "run_times": ["melt and quench on the learned potential PET-MAD-S 1.6 (with VASP's single points, to correct its pressure), 6 runs (98 to 103 atoms): 5,705 to 6,032 s each on 4 vCPUs (AMD EPYC).", "r²SCAN+rVV10 relaxation in VASP, 6 runs (98 to 103 atoms): 199 to 409 s each on 16 vCPUs (AMD EPYC, Intel Xeon).", "r²SCAN response to a field in VASP, 4 runs (100 to 103 atoms): 661 to 1,029 s each on 16 vCPUs (AMD EPYC).", "r²SCAN+rVV10 force constants in VASP, 4 runs (100 to 103 atoms): 535 to 677 s each on 16 vCPUs (AMD EPYC).", "r²SCAN+rVV10 elastic constants in VASP, 6 runs (98 to 103 atoms): 581 to 805 s each on 16 vCPUs (AMD EPYC).", "HSE06 levels in VASP, 4 runs (100 to 103 atoms): 94 to 115 s each on 16 vCPUs (AMD EPYC, Intel Xeon).", "r²SCAN optical spectrum in VASP, 4 runs (100 to 103 atoms): 348 to 487 s each on 16 vCPUs (AMD EPYC, Intel Xeon)."]}